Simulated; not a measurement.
{"formula": "HgZnS2", "space_group": "Pmn2_1", "property": "point defect", "of": {"defect": "S vacancy", "site": ["S", "2a", 0, 0.1066, 0.6062]}, "method": {"name": "r²SCAN supercell at one k-point, searched from several starting structures in PBEsol, corrected for its size, and set against HSE06's band edges", "program": "VASP 6.6.1, with our DFT code for the band edges and the permittivity, and pydefect 0.10.1 for the correction", "known_error": "Seven anion vacancies' levels were 0.6 eV from measured ones on average; formation energies were 0.5 eV off for Schottky and Frenkel pairs, nearly all in halides, and a like calculation of neutral oxygen vacancies was 0.8 eV off."}, "notes": ["Only the nearest neighbours are listed, so longer bonds may be left out."], "caution": "Some of these results are doubtful; see the notes after them.", "values": {"host_band_gap_eV": 1.49, "stable_charges": [2, 0], "transition_levels": [{"charges": "+2/0", "above_valence_band_eV": 0.48, "below_conduction_band_eV": 1.02}], "formation_energy_with_fermi_level_at_valence_band_top_eV": {"+2": -0.22, "0": 0.74, "-1": 2.54, "-2": 4.13}, "formation_energy_with_fermi_level_in_mid_gap_eV": 0.74, "growth_for_these_energies": {"favours_the_defect": "most", "chemical_potentials_from_elements_at_0_K_eV": {"S": -0.48}, "in_equilibrium_with": ["the phases into which the crystal would decompose, in its place", "elemental Hg", "solid HgS from the Materials Project"]}, "opposite_growth": {"chemical_potentials_from_elements_at_0_K_eV": {"S": 0.0}, "in_equilibrium_with": ["the phases into which the crystal would decompose, in its place", "elemental S"], "adds_to_formation_energy_eV": 0.48}}, "structure": {"cell": {"a": 3.957, "b": 7.012, "c": 6.495}, "sites": [["Hg", "2a", 0, 0.1002, 0], ["Zn", "2a", 0, 0.4212, 0.4962], ["S", "2a", 0, 0.1066, 0.6062], ["S", "2a", 0, 0.4409, 0.1331]], "relaxed_in": "r²SCAN", "starting_structure": "a calculated one from the Alexandria database"}, "ground_state": {"method": "r²SCAN", "program": "our DFT code", "energy_above_hull_meV_per_atom": 39, "magnetic_order": "none"}, "notes_on_the_results": {"notes": ["Charges from +2 to −2 were calculated, in a supercell of 48 atoms whose images lie 9.6 Å apart. There, at one mean-value k-point, away from Γ, VASP relaxed 15 defect structures with PBEsol, and then, with r²SCAN, the best at each charge that the defect held. A relaxation stops, often at its first step in the second functional, once it is predicted to gain under 4 meV more in the first or 8 meV in the second, and that gain is counted. One that runs out of steps may have up to 50 meV left. The size correction (after Kumagai and Oba) uses a static permittivity of 12.1 to 14.9 by axis. Of two sites it is on the one that is lowest at a charge of +2, by 0.65 eV in PBEsol. Its other charges were started only there, and on another site its levels may differ.", "Aligned by the mean electrostatic potential, HSE06's valence-band top lies 0.37 eV below r²SCAN's, and its conduction-band bottom 0.24 eV above r²SCAN's, whose gap is 0.89 eV with the supercell's settings. These values leave out spin–orbit coupling, which hardly changes the ground state's gap. Unless it is said below, a deep level stays put while those edges move, so its depth changes by that edge's shift.", "The level (+2/0) takes more than one electron at once (negative U), and there the charge +1 lies 0.74 eV higher with its electron self-trapped (and its self-interaction taken out). No negative state was found to be stable in the gap (though the crossing (0/−1) lies only 0.31 eV inside the conduction band).", "At a charge of +2, its nearest Zn (at first 2.32 Å away) moves about 0.55 Å outwards, and its 3 nearest Hg (at first 2.55 Å away) move about 0.5 Å outwards. At a charge of 0, its nearest Zn (at first 2.32 Å away) moves about 0.55 Å outwards, and its 3 nearest Hg (at first 2.55 Å away) move about 0.65 Å inwards.", "At a charge of −2 it or the atoms near it can rearrange, but the best such structure that was found misses being stable by 0.41 eV where it comes nearest: one Hg atom nearby moves 1.3 Å towards the site, and then has 1 Zn at 2.64 Å, 3 S at 2.97 to 3.17 Å and 2 Hg at 3.11 to 3.16 Å, while one other Hg atom moves 0.7 Å.", "These energies put the crystal 39 meV per atom above its competing phases of other formulas, so it is taken as level with them, which narrows the chemical potentials' range or fixes them.", "These further numbers aren't settled. The distortion that traps the electron costs 0.92 eV, so that its light would peak at 0.30 eV.", "With the Fermi level at the valence-band top, the formation energy is 1.00 eV at a charge of +1. By these runs that charge is never stable.", "With the Fermi level less than 0.11 eV above the valence-band top its energy is below zero, so it would form until it had pushed the Fermi level back.", "The remaining notes are on the crystal's structure and ground state.", "Another structure of this formula, one built by analogy in space group P-4m2, lies 5 meV per atom below the crystal.", "Without spin–orbit coupling, a narrow gap in r²SCAN of a compound of Sb, Te, Hg or Tl can be too wide as well as too narrow."]}, "run_times": {"this_property": ["Our DFT code, r²SCAN single point (8 atoms, 54 k-points): 9 s on 4 vCPUs (Intel Xeon).", "Our DFT code, HSE06 single point (8 atoms, 108 k-points): 96 s on 16 vCPUs (Intel Xeon).", "Our DFT code, r²SCAN single point with band energies (8 atoms, 108 k-points, bands at 4 k-points): 12 s on 4 vCPUs (Intel Xeon).", "Our DFT code, r²SCAN DFPT Γ-point phonons, permittivity and Born charges with their ground state (8 atoms, 128 k-points, further k-points of its own for the field's response): 47 s on 16 vCPUs (Intel Xeon).", "pydefect, finite-size charge corrections, 17 runs: 2 s each on 4 vCPUs (Intel Xeon), summing to 34 s.", "Its runs, timed or not, include those on the perfect crystal, and any on an element, but not those behind its hull of competing phases."]}}